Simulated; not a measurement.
{"formula": "SrLa2Cr2O7", "space_group": "I4/mmm", "property": "band gap", "method": {"name": "HSE06, without phonons or spin–orbit coupling", "program": "dft", "known_error": "In our tests on 44 magnetic insulators of 3d metals, HSE06 missed the measured gap, mostly an edge of absorption, by 0.7 eV on average, and was usually too wide."}, "notes": ["Whether the gap is direct is judged in the zone of the magnetic cell, which is twice as large as the crystal's primitive cell and folds its bands.", "Excitations within a partly filled d shell can absorb light far below this gap.", "The remaining notes are on the crystal's structure and ground state.", "r²SCAN+U can choose the wrong magnetic order, or give one to a crystal that really has none."], "structure": {"cell": {"a": 3.894, "c": 20.166}, "sites": [["Sr", "2a", 0, 0, 0], ["La", "4e", 0, 0, 0.1798], ["Cr", "4e", 0, 0, 0.4041], ["O", "2b", 0, 0, 0.5], ["O", "4e", 0, 0, 0.2984], ["O", "8g", 0, 0.5, 0.1019]], "relaxed_in": "r²SCAN+U (U = 1 eV on Cr)", "starting_structure": "a guess, made by putting other elements into a known structure and scaling its cell"}, "values": {"band_gap_eV": 3.43, "gap_type": "indirect, but nearly direct", "least_direct_gap_eV": 3.45, "sizes_of_the_largest_moments_within_atomic_spheres_μB": {"Cr": 2.35}}, "ground_state": {"method": "r²SCAN+U", "program": "dft", "energy_above_hull_meV_per_atom": 18, "band_gap_eV": 2.17, "magnetic_order": "antiferromagnetic"}, "run_times": {"this_property": ["HSE06 single point with band energies (24 atoms, 36 k-points, bands at 3 k-points, spin-polarised): 72 s on 16 vCPUs (AMD EPYC)."]}}